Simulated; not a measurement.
{"formula": "CsIO4", "space_group": "Pnma", "property": "band gap", "method": {"name": "HSE06, without phonons or spin–orbit coupling, but for the values that name the coupling", "program": "dft"}, "notes": ["The change that spin–orbit coupling makes to the gap is from HSE06 made self-consistent with it.", "Coordinates of k are in the reciprocal axes of the conventional cell."], "structure": {"cell": {"a": 5.821, "b": 6.063, "c": 14.426}, "sites": [["Cs", "4c", 0.0214, 0.25, 0.1298], ["I", "4c", 0.4592, 0.25, 0.8835], ["O", "4c", 0.1359, 0.25, 0.5162], ["O", "4c", 0.1646, 0.25, 0.9164], ["O", "8d", 0.0171, 0.0107, 0.6834]], "relaxed_in": "r²SCAN", "starting_structure": "a measured one from the Crystallography Open Database"}, "values": {"band_gap_eV": 4.65, "gap_type": "direct", "valence_top_at": "Γ", "conduction_bottom_at": "Γ", "least_direct_gap_eV": 4.65, "band_gap_with_spin_orbit_eV": 4.66, "least_direct_gap_with_spin_orbit_eV": 4.66}, "ground_state": {"method": "r²SCAN", "program": "dft", "energy_above_hull_meV_per_atom": 108, "band_gap_eV": 3.36, "band_gap_with_spin_orbit_eV": 3.36, "magnetic_order": "none"}, "notes_on_the_results": {"notes": ["The valence bands are as high at a point near k = (0.26, 0, 0), to within 0.01 eV."], "on_the_method": {"known_error": "In our tests on crystals other than halides to which it gave 4 to 6 eV, HSE06 missed 14 measured band gaps by 0.4 eV on average, nearly always too narrow, and 28 edges of absorption by as much, either way."}}, "run_times": {"this_property": ["HSE06 single point with band energies, 2 runs (24 atoms): 30 s (8 k-points, bands at 1 k-point) and 44 s (12 k-points, bands at 7 k-points) on 16 vCPUs (AMD EPYC).", "HSE06+SOC single point with band energies (24 atoms, 8 k-points, bands at 1 k-point): 2.4 min on 32 vCPUs (AMD EPYC).", "Together these used 97 vCPU-minutes."]}}